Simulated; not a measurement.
{"formula": "Y3MnNi8", "space_group": "R3m", "property": "electric field gradients and quadrupole couplings", "method": {"name": "r²SCAN", "program": "our DFT code", "known_error": "In our tests on 74 crystals, none a known magnet or with a U, 83 quadrupole couplings lay typically 10% from the measured ones, but small ones can be far off, and in four salts with nearly degenerate d orbitals Fe's Mössbauer splittings were mostly 1.6 to 3 times too large."}, "notes": ["The gradients are for atoms at rest. Vzz is the tensor's principal value of largest size. A coupling is the size of eQVzz/h, for the isotope's tabulated quadrupole moment Q (Stone, IAEA, INDC(NDS)-0833, 2021). A site's number counts its element's sites in the structure's order.", "The gradient at Ni1, Ni2, Ni3 and Ni4 is less sure than the known error says. In our repeats of gradients over 0.3 × 10²¹ V/m² that passed our other checks, our DFT code's and VASP's sizes differed by over a quarter at 17 of 48 sites of Ni and 12 of 44 of Ir, against 4% of all others.", "The gradients are those of the magnetic state, whose order, uneven filling of the orbitals or slight distortion can give a site a gradient or an asymmetry that the structure's symmetry forbids. Where it makes a site's atoms differ, the largest is given. An NQR line leaves out the hyperfine field of that order, which would split it.", "The remaining notes are on the crystal's structure and ground state.", "r²SCAN can give a metal moments that are too large, or that the real one lacks, and can choose the wrong order."], "structure": {"cell": {"a": 4.951, "c": 24.34}, "sites": [["Y", "3a", 0, 0, 0], ["Y", "3a", 0, 0, 0.1284], ["Y", "3a", 0, 0, 0.5129], ["Mn", "3a", 0, 0, 0.6346], ["Ni", "3a", 0, 0, 0.3171], ["Ni", "3a", 0, 0, 0.8175], ["Ni", "9b", 0.1681, 0.8319, 0.3993], ["Ni", "9b", 0.168, 0.832, 0.9025]], "relaxed_in": "r²SCAN", "starting_structure": "a calculated one from the Alexandria database"}, "values": {"sites": {"Y1": {"Vzz_1e21_V_per_m2": 3.13, "asymmetry": 0.0}, "Y2": {"Vzz_1e21_V_per_m2": 0.09, "asymmetry": 0.0}, "Y3": {"Vzz_1e21_V_per_m2": -0.91, "asymmetry": 0.0}, "Mn": {"Vzz_1e21_V_per_m2": -0.9, "asymmetry": 0.0, "Vzz_axis": "along c (towards a neighbouring Y)", "isotope": "55Mn", "quadrupole_coupling_size_MHz": 7.19, "highest_NQR_line_MHz": 2.16}, "Ni1": {"Vzz_1e21_V_per_m2": -2.03, "asymmetry": 0.0, "isotope": "61Ni", "quadrupole_coupling_size_MHz": 7.97, "highest_NQR_line_MHz": 3.98}, "Ni2": {"Vzz_1e21_V_per_m2": -3.93, "asymmetry": 0.0, "isotope": "61Ni", "quadrupole_coupling_size_MHz": 15.4, "highest_NQR_line_MHz": 7.69}, "Ni3": {"Vzz_1e21_V_per_m2": -3.37, "asymmetry": 0.59, "isotope": "61Ni", "quadrupole_coupling_size_MHz": 13.2, "highest_NQR_line_MHz": 6.98}, "Ni4": {"Vzz_1e21_V_per_m2": -3.16, "asymmetry": 0.39, "isotope": "61Ni", "quadrupole_coupling_size_MHz": 12.4, "highest_NQR_line_MHz": 6.34}}}, "ground_state": {"method": "r²SCAN", "program": "our DFT code", "energy_above_hull_meV_per_atom": 14, "magnetic_order": "ferromagnetic"}, "notes_on_the_results": {"notes": ["By Löwdin's projections, Mn's d orbitals hold 5.47 electrons, and dxy + dx²−y² − (dxz + dyz)/2 − dz² is −0.02, with z along the axis of Vzz. These counts move charge from anions to cations, so they compare only between sites with like neighbours, and to about 0.03 electron. A positive imbalance makes Vzz more positive, but uneven p orbitals, which aren't counted, often outweigh it.", "At Y1, Y2, Y3, Ni1, Ni2, Ni3 and Ni4, a coarser mesh of k-points may change the gradient by up to a quarter, or by 0.04 × 10²¹ V/m² where it is small."]}, "run_times": {"this_property": ["Our DFT code, r²SCAN single point with electric field gradients, 2 runs (12 atoms, spin-polarised): 49 s (500 k-points) and 85 s (1,323 k-points) on 16 vCPUs (AMD EPYC).", "Our DFT code, r²SCAN single point (12 atoms, 784 k-points, spin-polarised): 74 s on 16 vCPUs (AMD EPYC).", "Together these used 55 vCPU-minutes."]}}